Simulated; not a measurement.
{"formula": "MgAlF6", "space_group": "Fm-3m", "property": "phonon spectrum", "method": {"name": "harmonic phonons by finite displacements in r²SCAN", "program": "The DFT code for the forces and phonopy 4.13 for the interpolation, with our own scripts for the force constants and sums", "known_error": "In our tests on crystals that r²SCAN makes magnetic metals, the highest optical frequency at Γ, without any longitudinal shift, was typically 4% from the measured one and at worst 19% (12 crystals), but it gave a stable ferromagnet (hcp Co) a large imaginary mode in two programs."}, "notes": ["The force constants are from frozen waves at 3 distinct wavevectors, on a superlattice that is at least 10 Å across. The softest waves were calculated again with more k-points.", "The electrons are smeared by 0.15 eV, which weakens any anomaly that comes from the Fermi surface.", "The sums over the modes are given whether or not the crystal survives to each temperature, and leave out anharmonicity, thermal expansion, the electrons' part and the spins' part.", "The k-points can move a metal's low modes far: in our tests a denser mesh raised one by half in one metal, and made a large imaginary one real in another.", "The spectrum is that of this magnetic state, and weak moments that the real metal lacks could hide an instability.", "An instability that the Fermi surface causes between the calculated wavevectors could be missed, as could a weak one to a uniform strain.", "The Debye temperature is that of a Debye spectrum with the same mean frequency, and can lie far from the usual one, which rests on the sound waves.", "The dispersion's lines are in the reciprocal axes of the conventional cell, and run from Γ up to the wave that doubles the primitive cell. A point with * is interpolated, which is least sure for the lowest branches, and can make a real mode imaginary.", "The remaining notes are on the crystal's structure and ground state.", "r²SCAN can give a metal moments that are too large, or that the real one lacks, and can choose the wrong order."], "caution": "Some of these results are doubtful; see the notes after them.", "structure": {"cell": {"a": 7.504}, "sites": [["Mg", "4a", 0, 0, 0], ["Al", "4b", 0.5, 0.5, 0.5], ["F", "24e", 0.2615, 0, 0]], "relaxed_in": "r²SCAN", "starting_structure": "a calculated one from the Alexandria database"}, "values": {"has_imaginary_modes": false, "highest_frequency_cm-1": 623, "optical_frequencies_at_gamma_cm-1": [45, 45, 45, 184, 184, 184, 278, 278, 278, 294, 294, 294, 335, 335, 335, 466, 466, 618, 623, 623, 623], "frequencies_at_zone_boundary_cm-1": {"X": [45, 83, 83, 144, 148, 148, 155, 174, 174, 229, 251, 251, 257, 257, 296, 345, 345, 358, 448, 484, 572, 618, 621, 621], "L": [98, 104, 104, 129, 129, 152, 188, 197, 197, 256, 256, 264, 274, 274, 279, 279, 295, 304, 509, 509, 598, 601, 601, 618]}, "dispersion_cm-1": {"(ζ, 0, 0)": {"ζ = 0": [0, 0, 0, 45, 45, 45, 184, 184, 184, 278, 278, 278, 294, 294, 294, 335, 335, 335, 466, 466, 618, 623, 623, 623], "ζ = 1/4*": [31, 31, 45, 62, 62, 91, 180, 185, 185, 275, 275, 279, 289, 289, 294, 312, 337, 337, 464, 483, 611, 619, 623, 623], "ζ = 1/2*": [46, 58, 58, 94, 94, 154, 171, 186, 186, 264, 267, 267, 275, 275, 295, 295, 340, 340, 458, 505, 591, 615, 622, 622], "ζ = 3/4*": [45, 76, 76, 128, 128, 158, 160, 182, 182, 235, 256, 256, 263, 263, 296, 332, 343, 343, 451, 499, 575, 616, 621, 621], "ζ = 1": [45, 83, 83, 144, 148, 148, 155, 174, 174, 229, 251, 251, 257, 257, 296, 345, 345, 358, 448, 484, 572, 618, 621, 621]}, "(ζ, ζ, 0)": {"ζ = 0": [0, 0, 0, 45, 45, 45, 184, 184, 184, 278, 278, 278, 294, 294, 294, 335, 335, 335, 466, 466, 618, 623, 623, 623], "ζ = 1/4*": [44, 59, 65, 73, 84, 104, 176, 185, 187, 272, 273, 279, 286, 288, 290, 308, 317, 338, 473, 489, 609, 613, 620, 623], "ζ = 1/2*": [88, 88, 101, 102, 131, 162, 165, 185, 195, 258, 261, 262, 273, 278, 280, 282, 299, 345, 482, 509, 591, 601, 615, 621], "ζ = 3/4*": [73, 112, 120, 126, 130, 133, 172, 175, 176, 240, 253, 257, 261, 261, 286, 313, 329, 354, 479, 485, 576, 612, 617, 619], "ζ = 1": [45, 83, 83, 144, 148, 148, 155, 174, 174, 229, 251, 251, 257, 257, 296, 345, 345, 358, 448, 484, 572, 618, 621, 621]}, "(ζ, ζ, ζ)": {"ζ = 0": [0, 0, 0, 45, 45, 45, 184, 184, 184, 278, 278, 278, 294, 294, 294, 335, 335, 335, 466, 466, 618, 623, 623, 623], "ζ = 1/8*": [46, 46, 52, 55, 55, 60, 181, 185, 185, 276, 276, 279, 291, 291, 292, 328, 328, 333, 473, 473, 615, 620, 620, 623], "ζ = 1/4*": [70, 76, 76, 88, 88, 118, 171, 188, 188, 270, 270, 280, 284, 284, 288, 309, 309, 325, 488, 488, 608, 613, 613, 621], "ζ = 3/8*": [89, 96, 96, 118, 118, 159, 165, 193, 193, 262, 262, 272, 276, 276, 289, 289, 291, 312, 503, 503, 601, 605, 605, 619], "ζ = 1/2": [98, 104, 104, 129, 129, 152, 188, 197, 197, 256, 256, 264, 274, 274, 279, 279, 295, 304, 509, 509, 598, 601, 601, 618]}}, "density_of_states": {"bin_width_cm-1": 40, "percent_of_modes": [0, 5, 12, 8, 13, 1, 20, 10, 7, 0, 0, 2, 6, 0, 4, 13]}, "mean_frequency_cm-1": 298, "mean_frequency_by_element_cm-1": {"Mg": 305, "Al": 371, "F": 285}, "debye_temperature_of_the_mean_frequency_K": 571, "widest_gap_cm-1": 90, "branch_groups": [{"branches": 9, "range_cm-1": [0, 197], "kinetic_energy_percent": {"F": 92}}, {"branches": 9, "range_cm-1": [229, 358], "kinetic_energy_percent": {"F": 56, "Mg": 26, "Al": 18}}, {"branches": 2, "range_cm-1": [448, 509], "kinetic_energy_percent": {"F": 88, "Mg": 10}}, {"branches": 4, "range_cm-1": [572, 623], "kinetic_energy_percent": {"F": 74, "Al": 23}}], "zero_point_energy_meV_per_atom": 55.4, "vibrational_free_energy_meV_per_atom": {"50 K": 55, "100 K": 53, "200 K": 42, "298 K": 22, "600 K": -77, "1000 K": -266}, "vibrational_entropy_J_per_K_mol_atoms": {"50 K": 1.7, "100 K": 6.2, "200 K": 15.6, "298 K": 23.2, "600 K": 38.8, "1000 K": 51.1}, "isochoric_heat_capacity_J_per_K_mol_atoms": {"50 K": 3.8, "100 K": 9.8, "200 K": 17.1, "298 K": 20.5, "600 K": 23.6, "1000 K": 24.4}, "isochoric_specific_heat_at_298_K_J_per_g_K": 0.991, "mean_on_site_force_constant_N_per_m": {"Mg": 150, "Al": 267, "F": 127}, "rms_displacement_along_one_axis_at_298_K_Å": {"Mg": 0.085, "Al": 0.081, "F": 0.132}, "rms_displacement_along_one_axis_at_0_K_Å": {"Mg": 0.052, "Al": 0.048, "F": 0.07}}, "ground_state": {"method": "r²SCAN", "program": "dft", "energy_above_hull_meV_per_atom": 119, "magnetic_order": "ferromagnetic"}, "notes_on_the_results": {"notes": ["The zone's boundary is listed only where a wave doubles the cell. The softest mode there has 100% of its kinetic energy on F, and moves the atoms mostly across the wavevector. F moves furthest.", "It's calculated as a metal, without LO–TO splitting, so if the real crystal has a gap, the top of each band of modes may be too low.", "The forces are those of its calculated ferromagnetic order at 0 K.", "The remaining notes are on the crystal's structure and ground state.", "The crystal's carriers and moments are those of holes in its anions' p bands. A functional without exact exchange spreads such holes too far, and so can a hybrid on the same symmetric structure. A real crystal would probably trap them, on single anions or in bonds between two, and not be a magnetic metal."]}, "run_times": {"this_property": ["r²SCAN single point (8 atoms, 10×10×10 k-mesh, spin-polarised): 16 s on 4 vCPUs (Intel Xeon).", "r²SCAN single point, 16 runs (spin-polarised): from 13 s (8 atoms, 14×14×14 k-mesh) to 3.1 min (16 atoms, 1,372 k-points) on 16 vCPUs (Intel Xeon), summing to 26 min.", "phonopy, phonon spectrum and thermal properties from given force constants (8 atoms): 2 s on 4 vCPUs (AMD EPYC).", "phonopy, phonon density of states from given force constants (8 atoms): 2 s on 4 vCPUs (AMD EPYC).", "phonopy, phonon dispersion from given force constants (8 atoms): 2 s on 4 vCPUs (AMD EPYC).", "Together these used 6.9 vCPU-hours."]}}